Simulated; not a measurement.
{"formula": "LaRhIn", "space_group": "C2/m", "property": "optical response and colour of a metal", "method": {"name": "r²SCAN", "program": "dft", "known_error": "In our tests on 21 metals, its reflectance near 633 nm missed the measured one by 4 percentage points in the median, but by 19 to 28 in copper, TiN and AuAl₂, and in an earlier test by 38 in VN."}, "notes": ["The spectrum is that of independent particles, without local fields or spin–orbit coupling. The free electrons' damping isn't calculated, but taken as 0.1 eV. The transitions between bands are smeared by 0.1 eV, and their lifetimes, which would smooth peaks and dips, are left out.", "A reflectance is a flat surface's at normal incidence, and the colour is that of its mirror reflection in daylight. They and ε are means over polarisations. The film is free-standing and has that mean ε, and the sunlight is AM1.5G. The sphere is far smaller than the wavelength, and a value for a range is a mean over photon energy.", "r²SCAN misplaces the f levels of La, so the transitions from or to them are unreliable.", "The lowest plasmon is taken as the first energy at which ε₁ rises through zero with an ε₂ under 2, or under 5 if that zero is sharp. The strongest peak of energy loss can lie far higher. Over 8 eV ε₁ often grazes zero, so the plasmon can be many eV wide, and another zero could have counted. Its energy hasn't been tested against measurement."], "structure": {"cell": {"a": 11.875, "b": 4.821, "c": 5.188, "beta": 103.43}, "sites": [["La", "4i", 0.1306, 0, 0.3196], ["Rh", "4i", 0.1963, 0, 0.8527], ["In", "4i", 0.4162, 0, 0.2002]], "relaxed_in": "r²SCAN", "starting_structure": "a calculated one from the Alexandria database"}, "values": {"unscreened_plasma_energy_of_free_electrons_eV": 2.92, "least_unscreened_plasma_energy_over_polarisations_eV": 2.38, "polarisation_of_plasmon_and_onset": "in the direction in which the crystal conducts best", "lowest_plasmon_eV": 13.1, "interband_onset_eV": null, "reflectance_percent": {"450 nm": 45, "550 nm": 51, "633 nm": 53, "650 nm": 53}, "permittivity_at_633_nm": {"ε1": 1.5, "ε2": 21}, "interband_ε2": {"0.5 eV": 55, "0.75 eV": 34, "1 eV": 26, "1.25 eV": 23, "1.5 eV": 22, "2 eV": 21, "3 eV": 11, "5 eV": 8.7}, "colour_CIELAB": {"L*": 77, "a*": 1, "b*": 5, "C*": 5}, "sunlight_absorbed_by_an_opaque_piece_percent": 47, "daylight_through_a_10_nm_film_percent": 26, "width_of_hyperbolic_range_eV": 0.0, "absorption_of_a_small_sphere_in_water_um2_per_um3": {"400 to 700 nm": 17, "700 to 1350 nm": 5.9}, "mean_interband_ε2_from_800_to_2500_nm": 30}, "ground_state": {"method": "r²SCAN", "program": "dft", "energy_above_hull_meV_per_atom": 0, "magnetic_order": "none"}, "notes_on_the_results": {"notes": ["The free electrons' plasma energy is 2.92 eV (3.2 perpendicular to the ab plane, 3.1 along b and 2.4 along a). The plasmon is given for light polarised in the direction in which the crystal conducts best. That polarisation's ε₁ first rises through zero at 0.62 eV, but with an ε₂ of 32 that is too damped to count as a plasmon. The lowest zero that is sharp, or has little loss, is the plasmon at 13.10 eV.", "For light polarised in the direction in which the crystal conducts best, the ε₂ of the transitions between bands is already over 1 at 0.3 eV, the lowest energy that is looked at, so no onset is given. A clear window, in which it stays under 1 just above the plasmon, is looked for only where the plasmon lies under 5 eV.", "At 633 nm, by axis, ε is −1.9 + 14i along b, −0.49 + 27i at 44° from a and 6.8 + 22i at 30° from c. Depending on the polarisation, the reflectance runs from 48 to 60%, a contrast of 12 points.", "The absorption of a small sphere of it in water has no strong, clear peak between 0.5 and 5 eV, but rises to 60 μm² per μm³ by 5 eV. The sphere's plasmon needs ε₁ near −3.5 and a small ε₂.", "From 1.37 eV to 3.20 eV, ε₁ is negative for one polarisation and positive for another, and that is the widest of several such stretches. But to count as hyperbolic it has to be larger in size than ε₂ in both, and no such range is 0.05 eV wide. Within that stretch it comes nearest at 2.24 eV, where ε is −4.4 + 19i at 50° from c and 4.9 + 20i at 37° from a."]}, "run_times": {"this_property": ["r²SCAN single point with independent-particle optics (6 atoms, 420 k-points, 210-point k-mesh for the optics, 117 bands, k·p interpolation between the k-points): 1.9 min on 4 vCPUs (AMD EPYC)."]}}